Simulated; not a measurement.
{"formula": "GeS2", "space_group": "I4_1/acd", "property": "point defect", "of": {"defect": "Ga on Ge's site"}, "method": {"name": "HSE06 supercell at one k-point, with the atoms held where r²SCAN+rVV10 left them after a search in PBEsol, and corrected for its size", "program": "VASP 6.6.1, with our DFT code for the band gap and the permittivities, and pydefect 0.10.1 for the correction", "known_error": "Only two deep acceptors' levels were checked, which were 0.06 and 0.13 eV deeper than measured; it binds localised holes less deeply than our study in r²SCAN, by up to 2 eV in the widest gaps."}, "notes": ["Charges from +3 to −1 were calculated, in a supercell of 48 atoms whose images lie 11.0 Å apart. There, at one mean-value k-point, away from Γ, VASP relaxed 17 defect structures with PBEsol, and then, with r²SCAN+rVV10, the best at each charge that the defect held. A relaxation stops, often at its first step in the second functional, once it is predicted to gain under 4 meV more in the first or 8 meV in the second, and that gain is counted. One that runs out of steps may have up to 50 meV left. The size correction (after Kumagai and Oba) uses a static permittivity of 6.4 to 6.8 by axis.", "VASP then ran HSE06 on six of the defect's structures and on the perfect cell, with the atoms held. Those are the states that were stable in r²SCAN or might become so, and the hybrid hasn't tested any other charge. The valence-band top is the perfect cell's highest level, moved by r²SCAN's step from its k-point to the true top, and the gap of 3.4 eV is HSE06's by our DFT code.", "This Ga has no valence electron left to give once the defect's charge is −1, so at +1 the further holes are on the host's atoms. Only the nearest neighbours are listed, so longer bonds may be left out.", "The remaining notes are on the crystal's structure and ground state.", "The gap in r²SCAN+rVV10 is typically 20 to 30% too narrow, by our tests."], "caution": "Some of these results are doubtful; see the notes after them.", "values": {"host_band_gap_eV": 3.36, "stable_charges": [1, 0, -1], "further_charges_may_be_stable": true, "transition_levels": [{"charges": "+1/0", "above_valence_band_eV": 0.37, "below_conduction_band_eV": 2.99}, {"charges": "0/-1", "above_valence_band_eV": 0.67, "below_conduction_band_eV": 2.69}]}, "structure": {"origin_choice": 2, "cell": {"a": 11.046, "c": 18.837}, "sites": [["Ge", "32g", 0.0943, 0.1247, 0.3109], ["S", "16d", 0, 0.25, 0.0137], ["S", "16e", 0.2125, 0, 0.25], ["S", "32g", 0.0307, 0.0136, 0.8759]], "relaxed_in": "r²SCAN+rVV10", "starting_structure": "a calculated one from the Materials Project"}, "ground_state": {"method": "r²SCAN+rVV10", "program": "our DFT code", "energy_above_hull_meV_per_atom": 0, "magnetic_order": "none"}, "notes_on_the_results": {"notes": ["As the Fermi level rises through the gap, the defect's charge goes from +1 to 0, then −1. (+1/0) lies 0.37 eV above the valence-band top and 2.99 eV below the conduction-band bottom. (0/−1) lies 0.67 eV above the valence-band top and 2.69 eV below the conduction-band bottom.", "Counting from the valence-band top, the study from r²SCAN+rVV10's energies, in the same gap, has (0/−1) at 0.97 eV. That study's energy at a charge of 0 isn't plain r²SCAN's, whose self-interaction tends to spread a carrier. The trapped hole's energy is taken from its orbital, as calculated in the same structure without that carrier.", "At a charge of −1, it has 4 S at 2.28 Å, where Ge had 4 S at 2.22 Å. At a charge of 0, with one unpaired electron and 83% of the atoms' spin on two S, it has 4 S at 2.24 to 2.36 Å, where Ge had 4 S at 2.22 Å. At a charge of +1, it has 4 S at 2.20 to 2.50 Å, where Ge had 4 S at 2.22 Å (of which 1 S is now 3.58 Å away), and lies 1.5 Å off the site, and one S atom has moved 1.2 Å off its site, and two S have formed a bond of 2.10 Å.", "With self-interaction taken out, the study in r²SCAN traps a hole 0.97 eV from the valence-band top, at a charge of 0. Methods can differ by half an eV or more on such a carrier, even on one structure.", "No starting structure put a second hole into the first one's distortion, so a state with two may lie lower than any here, which would deepen its level or add one.", "HSE06 often makes so wide a gap too narrow, by a few tenths of an eV or, in the widest, by over 2 eV, so levels may lie further from one edge or both than is given, and one just inside the true gap may be missed.", "Another form of this crystal is 2 meV per atom lower, so this one may be unstable to a distortion that this supercell can't hold."]}, "run_times": {"this_property": ["Our DFT code, r²SCAN single point (48 atoms, 2×2×2 k-mesh): 22 s on 4 vCPUs (AMD EPYC).", "Our DFT code, r²SCAN single point (48 atoms, 32 k-points): 20 s on 16 vCPUs (AMD EPYC).", "Our DFT code, r²SCAN single point with band energies, 4 runs (48 atoms): from 15 s (16 k-points, bands at 4 k-points) to 40 s (2×2×2 k-mesh, bands at 31 k-points) on 16 vCPUs (AMD EPYC), summing to 99 s.", "Our DFT code, HSE06 single point with band energies (48 atoms, 9 k-points, bands at 2 k-points): 3.8 min on 32 vCPUs (AMD EPYC).", "Our DFT code, r²SCAN DFPT Γ-point phonons, permittivity and Born charges with their ground state (48 atoms, 16 k-points, further k-points of its own for the field's response): 4.5 min on 16 vCPUs (AMD EPYC).", "pydefect, finite-size charge corrections, 29 runs: 2 to 4 s each on 4 vCPUs, summing to 74 s.", "Its runs, timed or not, include those on the perfect crystal, and the semilocal search for the defect's structures."]}}